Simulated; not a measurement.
{"formula": "La5Ge3", "space_group": "P6_3/mcm", "property": "relaxed structure and ground state", "method": {"name": "HSEsol", "program": "dft", "in_general": "The crystal is relaxed with density functional theory in a plane-wave PAW code, using HSEsol, a hybrid of PBEsol with a quarter of exact exchange at short range, with spin. DFT starts from a learned potential's guess (PET-MAD or PET-OMat) where that lies near the starting structure, and from the starting structure too where the guess goes far. A few collinear magnetic orders are tried wherever a moment survives, and the relaxation keeps the starting symmetry unless such an order lowers it. All this is at 0 K, for perfectly ordered crystals, without zero-point energy, spin–orbit coupling, a Hubbard U or long-range dispersion forces. Here r²SCAN relaxes each crystal first and searches its magnetic orders. HSEsol then relaxes it again on a coarser k-mesh, and its energy is corrected to the usual mesh by the change that r²SCAN shows between the two. In HSE06, where we tested it, that leaves an error of about 2 meV per atom in an insulator, and up to 20 in a metal. Where both functionals give a crystal no moments and a gap of over 0.15 eV, and r²SCAN shows that the coarser mesh displaces its structure, that is corrected in the same way.", "caveats": ["HSEsol keeps HSE06's screening length, which HSE06's authors chose partly by its agreement with 13 solids' measured band gaps."]}, "notes": ["HSEsol began from r²SCAN's result, and ran on a coarser k-mesh. Its energy is corrected to the usual mesh by the change that r²SCAN shows between the two, which in a metal leaves it uncertain by 5 to 20 meV per atom."], "structure": {"cell": {"a": 8.946, "c": 6.87}, "sites": [["La", "4d", "1/3", "2/3", 0], ["La", "6g", 0.2487, 0, 0.25], ["Ge", "6g", 0.607, 0, 0.25]], "relaxed_in": "HSEsol", "starting_structure": "a calculated one from the Materials Project", "before_relaxation": {"space_group": "P6_3/mcm", "cell": {"a": 9.016, "c": 6.963}, "sites": [["La", "4d", "1/3", "2/3", 0], ["La", "6g", 0.2494, 0, 0.25], ["Ge", "6g", 0.6082, 0, 0.25]]}}, "values": {"volume_Å3_per_atom": 29.76, "density_g_per_cm3": 6.36, "formation_energy_eV_per_atom": -0.815, "band_gap_eV": 0.0, "magnetic_order": "ferromagnetic", "net_spin_moment_μB_per_formula_unit": 1.44, "largest_atomic_spin_moment_μB": 0.13}, "notes_on_the_results": {"notes": ["Relaxed La₅Ge₃: space group P6_3/mcm, 16 atoms in the primitive cell, 29.76 Å³ per atom, 6.36 g/cm³", "Neighbours: La1 has 6 Ge at 3.25 Å and 8 La (2 at 3.44 and 6 at 3.83 Å). La2 has 5 Ge (2 at 3.08, 1 at 3.21 and 2 at 3.67 Å) and 6 La (4 at 3.83 and 2 at 3.85 Å). Ge has 9 La (7 at 3.08 to 3.25 and 2 at 3.67 Å). The shortest Ge–Ge distance is 3.93 Å.", "Formation energy: −0.815 eV per atom, from double hcp La (space group P6_3/mmc) and Ge (space group Fd-3m).", "Magnetism: undecided, since a rougher run with opposed spins, which are slight within the atomic spheres, ended near or below parallel spins and wasn't followed up. The results here are for the lowest of the other states, which is ferromagnetic, with a net moment of 1.44 μB per formula unit (μ₀M = 0.070 T). That doubt is from r²SCAN's search. The moments within atomic spheres, whose radii are about 0.4 of each atom's shortest bond and so grow with it, are La1 0.13, La2 0.10 μB. This order is the lowest that a search in r²SCAN found from 13 collinear starts.", "r²SCAN had relaxed the crystal to 30.68 Å³ per atom.", "Band gap (HSEsol): none, so it is a metal."]}, "run_times": {"this_calculation": ["r²SCAN single point, 17 runs: from 11 s (16 atoms, 36 k-points) to 2.6 min (32 atoms, 40 k-points, spin-polarised, light settings) on 4 vCPUs, summing to 21 min.", "r²SCAN single point, 4 runs (spin-polarised): from 20 s to 2.2 min (both of those: 32 atoms, 48 k-points, light settings) on 16 vCPUs, summing to 4.8 min.", "r²SCAN relaxation (16 atoms, 150 k-points, spin-polarised, 5 steps): 2.5 min on 16 vCPUs (AMD EPYC).", "r²SCAN relaxation (16 atoms, 96 k-points, 5 steps): 34 s on 4 vCPUs (AMD EPYC 9R45).", "HSEsol single point, 2 runs (16 atoms, 36 k-points): 4.5 min and 15 min (spin-polarised) on 16 vCPUs (Intel Xeon).", "HSEsol relaxation, 2 runs (16 atoms, 36 k-points): 8.7 min (6 steps) and 36 min (spin-polarised, 5 steps) on 16 vCPUs.", "Together these used 21 vCPU-hours."]}}